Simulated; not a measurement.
{"formula": "KMnCl3", "space_group": "Pnma", "property": "magnetic ground state among collinear orders", "method": {"name": "r²SCAN+U (U = 1.7 eV on Mn)", "program": "dft", "known_error": "On oxides and halides with a U in our tests, it told rightly whether a magnet has a net moment or is an antiferromagnet in 158 of 184, missed measured ordered moments by 0.3 μB on average, and gave an order to 10 of 11 that really have none. Its competing phases and elements may have used any of our builds. Put on one zero, their energies agreed within 0.13 meV per atom in nine of ten, but about one magnetic run in fifty ended in another state."}, "notes": ["The moments are spins alone, and a site's is that within a sphere whose radius is about 0.4 of its atom's shortest bond.", "A label such as Cl2 counts that element's sites, in the structure's order.", "In our tests on five chlorides and bromides, the gap in r²SCAN with a U was up to 1.5 eV too narrow."], "caution": "Some of these results are doubtful; see the notes after them.", "structure": {"cell": {"a": 8.819, "b": 3.879, "c": 14.41}, "sites": [["K", "4c", 0.0654, 0.25, 0.1768], ["Mn", "4c", 0.3332, 0.25, 0.9457], ["Cl", "4c", 0.2173, 0.25, 0.7925], ["Cl", "4c", 0.328, 0.25, 0.5079], ["Cl", "4c", 0.4802, 0.25, 0.1002]], "relaxed_in": "r²SCAN+U (U = 1.7 eV on Mn)", "starting_structure": "a calculated one from the Materials Project"}, "values": {"magnetic_order": "antiferromagnetic", "kind_of_order_is_decided_in_this_method": false, "net_moment_μB_per_formula_unit": 0.0, "site_moments_μB": {"Mn": [4.44, -4.44], "Cl2": [0.05, -0.05], "Cl3": [0.06, -0.06]}, "list_of_orders": [{"order": "the ground state's order (spins opposed in none of the Mn–Mn pairs at 3.86 Å, none at 3.88 Å, none at 6.38 Å and all at 7.16 Å)", "energy_meV_per_magnetic_atom": -0.3}, {"order": "spins opposed in none of the Mn–Mn pairs at 3.86 Å, none at 3.88 Å, all at 6.38 Å and half at 7.16 Å", "energy_meV_per_magnetic_atom": -0.2}, {"order": "parallel spins", "energy_meV_per_magnetic_atom": 0}, {"order": "spins opposed in half of the Mn–Mn pairs at 3.86 Å, none at 3.88 Å, half at 6.38 Å and half at 7.16 Å", "energy_meV_per_magnetic_atom": 1.2}, {"order": "spins opposed in all of the Mn–Mn pairs at 3.86 Å, none at 3.88 Å, all at 6.38 Å and all at 7.16 Å", "energy_meV_per_magnetic_atom": 2.4}]}, "ground_state": {"method": "r²SCAN+U", "program": "dft", "energy_above_hull_meV_per_atom": 0}, "notes_on_the_results": {"notes": ["By their coarse meshes of k-points, the list's energies can be several meV off.", "The magnetic order is undecided, since the lowest states are too close to rank with confidence. One of them has a net moment of 5.0 μB per formula unit, and the values are for another. Spins are parallel out to 6.71 Å, and opposed in all of the Mn–Mn pairs at 7.16 Å and in all at 7.60 Å. The spins form (001) layers 1.6 to 5.6 Å apart, two up and two down.", "This is the lowest state found from 11 collinear starts. The list's distances and energies, per Mn, are from rougher runs with fewer k-points, on the structure relaxed from parallel spins. With the full k-points, and relaxed only where that promised a gain, this state lies 0.3 meV per Mn below parallel spins. Relaxing this order promised next to no gain, so its structure is the one to which the parallel start relaxed. The gap depends on the order: in r²SCAN+U and on the same k-points, another state, with a net moment of 5.0 μB per formula unit, has a gap that is 0.06 eV narrower. In the rougher runs, an opposed order at +1.4 meV per Mn has a gap in r²SCAN+U that is 0.40 eV wider than parallel spins'. The list leaves out further states, from +1.4 up."]}}